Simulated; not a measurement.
{"formula": "Sr2PaScBi4", "space_group": "P2/m", "property": "effective masses", "method": {"name": "r²SCAN+rVV10 without spin–orbit coupling or phonons, as the bare bands' conductivity masses, averaged over each edge's carriers at 300 K", "program": "The DFT code and BoltzTraP2 26.3.1", "known_error": "We have no test on f bands, whose masses depend strongly on the functional."}, "notes": ["A carrier's mass is the harmonic mean over directions.", "The distance to the next band is the least at one k-point, among the states within 0.1 eV of the edge.", "In reality an actinide's 5f bands are much changed by spin–orbit coupling and by correlation, which are left out, so the figures for any edge that is made of them are only a rough guide.", "The remaining notes are on the crystal's structure and ground state.", "Few compounds of Pa have been made, so a missing competing phase is likelier than usual.", "The ground state's two gaps alone don't show whether spin–orbit coupling has inverted the bands.", "Without spin–orbit coupling, the gap in r²SCAN+rVV10 of a compound of Pb, Bi or Po can be far wider than the real one, as it is in PbTe and Bi₂Te₃.", "With spin–orbit coupling a gap in r²SCAN+rVV10 is usually too narrow, unless the bands are inverted, so it needn't be nearer the real one than the gap without."], "caution": "Some of these results are doubtful; see the notes after them.", "values": {"electron_mass_mₑ": 1.2, "electron_masses_by_direction_mₑ": {"at 4° from [101]": 0.88, "along b": 0.95, "at 7° from [10−1]": 3.6}, "electron_density_of_states_mass_mₑ": 1.4, "effective_density_of_conduction_states_at_300_K_per_cm3": 4.3e+19, "conduction_bottom_at": "Γ", "distance_to_the_next_conduction_band_eV": 0.0, "hole_mass_mₑ": 0.73, "hole_masses_by_direction_mₑ": {"along [101]": 0.52, "along b": 0.62, "at 2° from [10−1]": 1.8}, "hole_density_of_states_mass_mₑ": 1.4, "effective_density_of_valence_states_at_300_K_per_cm3": 4.1e+19, "valence_top_at": "Γ", "distance_to_the_next_valence_band_eV": 0.0}, "structure": {"cell": {"a": 7.745, "b": 4.55, "c": 8.072, "beta": 108.93}, "sites": [["Sr", "1a", 0, 0, 0], ["Sr", "1e", 0.5, 0.5, 0], ["Pa", "1f", 0, 0.5, 0.5], ["Sc", "1g", 0.5, 0, 0.5], ["Bi", "2m", 0.2443, 0, 0.7206], ["Bi", "2n", 0.2638, 0.5, 0.2835]], "relaxed_in": "r²SCAN+rVV10", "starting_structure": "a calculated one from the Alexandria database"}, "ground_state": {"method": "r²SCAN+rVV10", "program": "dft", "energy_above_hull_meV_per_atom": 19, "magnetic_order": "none"}, "notes_on_the_results": {"notes": ["Spin–orbit coupling, which is left out, takes much of HSE06's gap, so the real masses may be far from these, and even several times lighter.", "Two bands meet at the valence top, to within 5 meV.", "With spin–orbit coupling HSE06 leaves little or no gap, so the real crystal may be a semimetal without these band edges."]}, "run_times": {"this_property": ["r²SCAN+rVV10 single point with band energies, 6 runs (8 atoms, 96 k-points): from 12 s (bands at 76 k-points) to 46 s (bands at 320 k-points) on 16 vCPUs (Intel Xeon), summing to 2.3 min.", "BoltzTraP2, band interpolation and Boltzmann transport (8 atoms, 10 bands, 666 irreducible k-points): 34 s on 4 vCPUs (AMD EPYC).", "Together these used 39 vCPU-minutes."]}}